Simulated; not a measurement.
{"formula": "Y(OH)3", "space_group": "P6_3/m", "property": "point defect", "of": {"defect": "S on O's site"}, "method": {"name": "r²SCAN supercell at one k-point, searched from several starting structures in PBEsol, corrected for its size, and set against HSE06's band edges", "program": "VASP 6.6.1, with our DFT code for the band edges and the permittivity, and pydefect 0.10.1 for the correction"}, "notes": ["Charges from +4 to −2 were calculated, in a supercell of 84 atoms whose images lie 9.5 Å apart. There, at one mean-value k-point, away from Γ, VASP relaxed 25 defect structures with PBEsol, and then, with r²SCAN, the best at each charge that the defect held. A relaxation stops, often at its first step in the second functional, once it is predicted to gain under 4 meV more in the first or 8 meV in the second, and that gain is counted. One that runs out of steps may have up to 50 meV left. The size correction (after Kumagai and Oba) uses a static permittivity of 7 to 43 by axis.", "The remaining notes are on the crystal's structure and ground state.", "The gap in r²SCAN is typically 20 to 30% too narrow, by our tests."], "caution": "Some of these results are doubtful; see the notes after them.", "structure": {"cell": {"a": 6.28, "c": 3.532}, "sites": [["Y", "2c", "1/3", "2/3", 0.25], ["O", "6h", 0.396, 0.0846, 0.25], ["H", "6h", 0.2767, 0.1381, 0.25]], "relaxed_in": "r²SCAN", "starting_structure": "a measured one from the Crystallography Open Database"}, "values": {"stable_charges": null, "transition_levels": null, "formation_energy_with_fermi_level_at_valence_band_top_eV": null, "formation_energy_with_fermi_level_in_mid_gap_eV": null}, "ground_state": {"method": "r²SCAN", "program": "our DFT code", "energy_above_hull_meV_per_atom": 0, "magnetic_order": "none"}, "notes_on_the_results": {"notes": ["The band edges are HSE06's, by our DFT code, 5.6 eV apart. Aligned by the mean electrostatic potential, HSE06's valence-band top lies 0.82 eV below r²SCAN's, and its conduction-band bottom 0.39 eV above r²SCAN's, whose gap is 4.35 eV with the supercell's settings. Unless it is said below, a deep level stays put while those edges move, so its depth changes by that edge's shift.", "The defect's levels aren't settled, since at a charge of +4 a run didn't finish or didn't settle.", "The study goes on without counting those runs of the defect, so none of the numbers below is settled. As the Fermi level rises through the gap, the defect's charge goes from +4 to +2, then 0, then −1, then −2. (+4/+2) lies 1.87 eV above the valence-band top and 3.69 eV below the conduction-band bottom. It takes more than one electron at once (negative U), and there the charge +3 lies 0.40 eV higher. (+2/0) lies 1.93 eV above the valence-band top and 3.63 eV below the conduction-band bottom. It takes more than one electron at once (negative U), and there the charge +1 lies 0.17 eV higher. (0/−1) lies 5.07 eV above the valence-band top and 0.48 eV below the conduction-band bottom. (−1/−2) lies 5.09 eV above the valence-band top and 0.46 eV below the conduction-band bottom.", "At a charge of 0, it has 6 H at 1.99 to 2.40 Å and 3 Y at 2.82 to 2.89 Å, where O had 1 H at 0.96 Å and 3 Y at 2.41 to 2.45 Å, and lies 0.7 Å off the site, and one H atom has moved 1.7 Å away from the defect's site. At a charge of −1, with one unpaired electron and 57% of the atoms' spin on six O, it has 6 H at 1.94 to 2.39 Å and 1 Y at 2.85 Å, where O had 1 H at 0.96 Å and 1 Y at 2.45 Å, and lies 0.8 Å off the site, and one H atom has moved 1.7 Å away from the defect's site. At a charge of +2, it has 1 O at 1.74 Å and 2 H at 2.02 Å, where O had 1 H at 0.96 Å, and lies 1.0 Å off the site, and one H atom has moved 2.0 Å away from the defect's site. At a charge of −2, it has 1 H at 1.34 Å, where O had 1 H at 0.96 Å, and lies 0.7 Å off the site, and one H atom has moved 1.0 Å away from the defect's site. At a charge of +4, it has 2 O at 1.60 to 1.63 Å, where O had 1 H at 0.96 Å (of which 1 H is now 2.21 Å away), and lies 1.2 Å off the site, and one H atom has moved 2.4 Å away from the defect's site.", "Formation energy, not settled: 3.24 eV with the Fermi level in mid-gap (−4.34 eV at the valence-band top and 2.30 eV at the conduction-band bottom), under the conditions of growth that favour the defect most, with chemical potentials, counted from the elements at 0 K, of −1.36 eV for S and −1.85 eV for O, in equilibrium with H₂ gas at 1000 K and 1 bar, solid YO(OH) from the Materials Project and solid Y₂O₂(SO₄) (structure by analogy). Where the energy is below zero, the defect would form until it had moved the Fermi level.", "At a charge of +4 the defect can capture an electron from the conduction-band bottom, which frees 3.28 eV. Its luminescence isn't settled, since its levels aren't, so these numbers are only for information. The atoms then move, by 5.1 amu^½ Å in mass-weighted distance, and give 2.77 eV to phonons, so the emission peaks at 0.51 eV. Of that relaxation, 0.28 eV is the correction for the cell's size, mostly for the ions' polarisation beyond it. The motion and its forces are only those within the cell. By the forces that set off that motion, the phonons' mean energy is 35 meV, and so the Huang–Rhys factor is 80. That makes the band 0.73 eV wide at half its height in the cold, and 0.95 eV at 300 K. The two states' parabolas cross 0.02 eV up, which is the classical barrier to capture without light. Any error in HSE06's gap passes into these energies. This capture is at the level (+4/+3), 2.27 eV above the valence-band top and 3.28 eV below the conduction-band bottom. That isn't among the levels above, since the state at a charge of +3 misses being stable by 0.40 eV where it comes nearest. In that state, with one unpaired electron and 52% of the atoms' spin on one S, it has 1 O at 1.60 Å, where O had 1 H at 0.96 Å (of which 1 H is now 2.09 Å away), and lies 1.0 Å off the site, and one H atom has moved 2.1 Å away from the defect's site.", "At a charge of +4 at least one starting structure didn't settle, or rearranged the whole cell, and is left out.", "No charge more positive than +4 was calculated, though it may reach one, so a level may be missing, and the formation energy too high. An electron that might trap itself beside it wasn't sought. Only the nearest neighbours are listed, so longer bonds may be left out.", "The remaining notes are on the crystal's structure and ground state.", "Learned potentials relaxed some other structures of this formula and put them higher, and DFT didn't calculate them, so one may still be lower."], "on_the_method": {"known_error": "This sort of defect wasn't checked systematically, but donors' levels deeper than 0.1 eV were 0.4 eV from measured ones on average, and anion vacancies' 0.6 eV; formation energies were 0.5 eV off for Schottky and Frenkel pairs, nearly all in halides, and a like calculation of neutral oxygen vacancies was 0.8 eV off."}}, "run_times": {"this_property": ["Our DFT code, r²SCAN single point (14 atoms, 112 k-points): 4 s on 4 vCPUs (Intel Xeon).", "Our DFT code, HSE06 single point (14 atoms, 54 k-points): 5 s on 16 vCPUs (Intel Xeon).", "Our DFT code, r²SCAN single point with band energies (14 atoms, 200 k-points, bands at 4 k-points): 6 s on 4 vCPUs (Intel Xeon).", "Our DFT code, r²SCAN DFPT Γ-point phonons, permittivity and Born charges with their ground state (14 atoms, 112 k-points, further k-points of its own for the field's response): 14 s on 16 vCPUs (AMD EPYC).", "pydefect, finite-size charge corrections, 44 runs: 2 to 5 s each on 4 vCPUs, summing to 2.0 min.", "Its runs, timed or not, include those on the perfect crystal, and any on an element, but not those behind its hull of competing phases."]}}